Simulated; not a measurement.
{"formula": "FeI2", "space_group": "C2/m", "property": "the band gap in LAK, TASK, mTASK or HLE17, semilocal stand-ins for a hybrid", "method": {"name": "a meta-GGA made for gaps, starting from the crystal as relaxed in r²SCAN+U+rVV10 (U = 2.5 eV on Fe)", "program": "VASP 6.6.1", "settings": {"functional": "LAK"}, "run_in": "LAK", "in_general": "Each meta-GGA is self-consistent on the ground state's structure and magnetic order, without spin–orbit coupling. In our tests against measured gaps, mean errors for s–p semiconductors and wide-gap insulators were: TASK +0.1 and −0.5 eV, mTASK +0.4 and +0.5, LAK −0.2 and −2.4, HLE17 −0.3 and −1.7, and r²SCAN −0.6 and −2.5. All were low for oxides with empty d shells, and TASK averaged −0.7 in oxides and fluorides. VASP gives the levels, and our own scripts find the band edges. Any check in GPAW calls Libxc through a wrapper of our own for LAK and HLE17, and makes some of its PAW files afresh."}, "structure": {"cell": {"a": 7.097, "b": 4.024, "c": 6.782, "beta": 90.2}, "sites": [["Fe", "2a", 0, 0, 0], ["I", "4i", 0.3333, 0, 0.7599]], "relaxed_in": "r²SCAN+U+rVV10 (U = 2.5 eV on Fe)", "starting_structure": "a calculated one from the Materials Project"}, "values": {"band_gap_in_LAK_in_eV": 0.62, "excess_of_the_least_direct_gap_over_the_band_gap_in_LAK_in_eV": 0.05}, "notes_on_the_results": {"notes": ["Band gap in LAK, by VASP, on the structure and in the magnetic order that r²SCAN+U+rVV10 gave: 0.62 eV, indirect. The least direct gap is 0.67 eV. That is in the zone of the magnetic cell, which is twice as large as the crystal's primitive cell and folds its bands. It has no U, but was started by a run in r²SCAN with one, in the ground state's filling of the d orbitals, and kept that filling.", "Band gap in r²SCAN+U+rVV10 itself, by our DFT code in the ground state: 1.92 eV, indirect.", "Moments within atomic spheres in LAK: Fe 3.56 μB (r²SCAN+U+rVV10 has 3.65)."]}, "run_times": {"this_calculation": ["VASP, LAK ground state and band-edge search, including its r²SCAN+U start (6 atoms, 48 k-points, spin-polarised): 15 min on 16 vCPUs (AMD EPYC)."]}}